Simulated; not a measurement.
{"formula": "Y2Co2Ga", "space_group": "Cmmm", "property": "orbital make-up of the electronic states", "method": {"name": "r²SCAN, with Löwdin's projections of the states", "program": "our DFT code", "known_error": "In our tests on 61 crystals, our DFT code and VASP agreed within 0.05 eV on a centre and 1 point on a share nine times in ten, but another choice of orbitals often changes a share by 10 to 60% of itself, and typically moves a centre by 0.1 eV, or by 0.3 for an early metal's d and 0.7 for a metal's p."}, "notes": ["Our DFT code projects the states on free atoms' orbitals, made orthogonal by Löwdin's method, and our own script averages over energy, so counts and shares are approximate.", "A shell's centre is the mean energy of the middle 80% of its filled states, over all its element's atoms, and its marks are the means around their 10% and 90% points. Its count includes its share of the bonds, so a formally empty shell has one too.", "Energies are from the Fermi level, and states are counted down to −12 eV, or −17 for Y 4d, Ga 4s and Ga 4p. A shell may have gaps between its marks, so its centre is a mean and needn't be a level. Weight in a distant band can pull a mark far out, and the centre too.", "Densities of states are of both spins, and are converged to about 5%, except beside narrow peaks and in dips. Those at the Fermi level are averaged over about 0.1 eV, so beside a steep edge they take in its tail.", "The rest of the states lies in shells that aren't named, such as most elements' outer s, or in no orbital, as between the atoms. Most metals' empty p shells aren't projected on, so their neighbours' counts and shares take in part of that weight.", "The d shell of Y is wide enough to take in part of the neighbours' states, so its weight in the filled states and at the Fermi level can be too high.", "The remaining notes are on the crystal's structure and ground state.", "r²SCAN puts the magnetic metals Cr, Fe and Co too low in energy beside many of their compounds, so one that has been made can seem unstable, most of all where that element is among its competing phases.", "r²SCAN can give a metal moments that are too large, or that the real one lacks, and can choose the wrong order."], "caution": "The crystal's structure or ground state is in some doubt; see the notes after the results.", "structure": {"cell": {"a": 3.755, "b": 13.239, "c": 3.934}, "sites": [["Y", "4i", 0, 0.1296, 0], ["Co", "4j", 0, 0.2945, 0.5], ["Ga", "2c", 0.5, 0, 0.5]], "relaxed_in": "r²SCAN", "starting_structure": "a calculated one from the Alexandria database"}, "values": {"filled_shells": {"Y 4d": {"electrons_per_atom": 2.1, "centre_eV": -2.06, "lower_mark_eV": -4.9, "upper_mark_eV": -0.4}, "Co 3d": {"electrons_per_atom": 7.8, "centre_eV": -2.21, "lower_mark_eV": -3.7, "upper_mark_eV": -0.8}, "Ga 4s": {"electrons_per_atom": 1.3, "centre_eV": -6.19, "lower_mark_eV": -7.4, "upper_mark_eV": -3.1}, "Ga 4p": {"electrons_per_atom": 2.4, "centre_eV": -1.85, "lower_mark_eV": -4.3, "upper_mark_eV": -0.4}}, "states_at_the_fermi_level_per_eV_per_atom": 0.42, "mean_states_per_eV_per_atom_in_ranges_from_the_fermi_level": {"−1.5 to 0 eV": 0.91, "−0.3 to 0 eV": 0.51, "0 to 0.3 eV": 0.49, "0 to 1.5 eV": 0.78}, "shares_at_the_fermi_level_percent": {"Y 4d": 35, "Co 3d": 27, "Ga 4p": 23, "Ga 4s": 1, "the rest": 15}, "states_at_the_fermi_level_per_eV_per_atom_of_its_element": {"Y 4d": 0.36, "Co 3d": 0.28, "Ga 4s": 0.021, "Ga 4p": 0.47}}, "ground_state": {"method": "r²SCAN", "program": "our DFT code", "energy_above_hull_meV_per_atom": 76, "magnetic_order": "antiferromagnetic"}, "notes_on_the_results": {"notes": ["Within 1.5 eV of the Fermi level the density of states, per eV and atom and averaged over about 0.1 eV, is highest (1.52) at the lower end of that range. Within 1.5 eV of the Fermi level it is lowest (0.41) at −0.05 eV.", "The remaining notes are on the crystal's structure and ground state.", "Another structure of this formula, one from the Materials Project in space group Immm, lies 5 meV per atom below the crystal."]}, "run_times": {"this_property": ["Our DFT code, r²SCAN single point with density of states (10 atoms, 500 k-points, 2,916-point k-mesh for the density of states, spin-polarised): 34 s on 16 vCPUs (AMD EPYC)."]}}